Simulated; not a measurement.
{"series": "Crystals of Zr with 1 ligand bound by 1 C, 1 ligand bound by 5 C and 2 N", "what_changes": "the ligands, or the crystal's form", "about": "These values are gathered from the members' own records, and the series may have further members that aren't given here. A pair of members is compared in the methods that have both. The methods disagree on it if two put it in opposite orders, each by more than any stated margin, and it's otherwise too close to tell if one is within that margin. Signs are counted likewise. A percentage is null where the mean size is within the margin. Agreement between methods doesn't show that they're right.", "quantities": [{"quantity": "the static energy of sublimation, in kJ/mol", "methods_and_checks": ["Plane-wave PAW DFT in VASP 6.6.1, at 520 eV, without spin–orbit coupling. rev-vdW-DF2 relaxed the crystal, with its cell and in its starting symmetry unless a mode at Γ proved clearly unstable, and the free molecule. r²SCAN-D4, r²SCAN+rVV10 and, in all but the dearest crystals, PBE0-D4 are single points on those structures. The compound is taken to stay this crystal and to evaporate whole: melting, other crystal forms, the loss of a ligand and decomposition weren't calculated, so a value doesn't show that it can be sublimed. In a check against measurements, rev-vdW-DF2 met our marks for enthalpies and temperatures, but missed our mark for changes between like compounds. They're mostly halides, carbonyls, cyclopentadienyls and β-diketonates, with no amide or alkoxide. Some vibrations, single points and gases' shapes were redone after its first scores. On 69 measured crystals the enthalpy's mean error was 13% in rev-vdW-DF2, 13% in r²SCAN-D4, 19% in r²SCAN+rVV10 and 11% in PBE0-D4, with biases of +8%, +3%, +17% and +3%. Part of that is the measurements', as two of one compound differ by 13% on average, in the 39 that have several. In rev-vdW-DF2 the change between 92 like pairs was off by 14 kJ/mol (81% of its mean size), with the right sign in 40 of the 53 changes of 10 kJ/mol or more. On 29, the kelvins at which a measured pressure is reached were off by 8%, 12%, 8% and 12%, in that order of methods, and the pressures by a mean 1.0, 1.6, 1.0 and 1.7 powers of ten. For the 16 metal-organics, hypothetical packings included, log10 of the calculated pressure over the measured one averaged +1.2, +1.9, +0.1 and +2.4, and 9 M(acac)3's entropies of sublimation were 12 to 20% too high, which r²SCAN+rVV10's high enthalpies offset. Hypothetical packings were off by 24% in 25 enthalpies and 15% in 6 temperatures, in rev-vdW-DF2. The worst temperature, ZrBr4's, was off by -44%."], "members": [{"member": "Zr(C17H33N2Si2)(Me) (C17H33N2Si2 is CC(C)(C)[N-][Si](C)(C)c1cc[c-]([Si](C)(C)[N-]C(C)(C)C)c1; Me is [CH3-]) in P2_1/c, COD 1100798", "rev-vdW-DF2": 125.0, "r²SCAN-D4": 106.4, "r²SCAN+rVV10": 125.1, "PBE0-D4": 103.6}, {"member": "Zr(C17H33N2Si2)(Me) (C17H33N2Si2 is CC(C)(C)[N-][Si](C)(C)c1ccc[c-]1[Si](C)(C)[N-]C(C)(C)C; Me is [CH3-]) in P2_1/c, COD 4067385", "rev-vdW-DF2": 127.1, "r²SCAN-D4": 107.7, "r²SCAN+rVV10": 127.0, "PBE0-D4": 104.6}], "agreement": {"margin": 2.0, "all methods": {"on_each_member's_sign": {"agree": 2, "disagree": 0}, "on_each_pair's_order": {"agree": 0, "disagree": 0, "too_close_to_tell": 1}}, "r²SCAN-D4 against rev-vdW-DF2": {"on_each_member's_sign": {"agree": 2, "disagree": 0}, "on_each_pair's_order": {"agree": 0, "disagree": 0, "too_close_to_tell": 1}, "mean_difference": -19.0, "mean_absolute_difference_as_percent_of_the_mean_size": 15.1, "mean_absolute_difference_in_changes_between_members_as_percent_of_their_mean_size": 38.1}, "r²SCAN+rVV10 against rev-vdW-DF2": {"on_each_member's_sign": {"agree": 2, "disagree": 0}, "on_each_pair's_order": {"agree": 0, "disagree": 0, "too_close_to_tell": 1}, "mean_difference": 0.0, "mean_absolute_difference_as_percent_of_the_mean_size": 0.1, "mean_absolute_difference_in_changes_between_members_as_percent_of_their_mean_size": 9.5}, "PBE0-D4 against rev-vdW-DF2": {"on_each_member's_sign": {"agree": 2, "disagree": 0}, "on_each_pair's_order": {"agree": 0, "disagree": 0, "too_close_to_tell": 1}, "mean_difference": -22.0, "mean_absolute_difference_as_percent_of_the_mean_size": 17.4, "mean_absolute_difference_in_changes_between_members_as_percent_of_their_mean_size": 52.4}}}]}